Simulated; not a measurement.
{"formula": "Ca2MgIr4Ge3", "space_group": "P-4m2", "property": "Bader charges", "method": {"name": "r²SCAN, with Bader's analysis of the density", "program": "our DFT code", "known_error": "In our tests on over 100 crystals, our DFT code's and VASP's mean charges of an element differed by 0.01 e in the median, and by about 0.3 e at most, in perchlorates, where our DFT code's match a calculation with all the electrons."}, "notes": ["Sites are numbered by element in the order of the structure's list, and are given only where an element's atoms differ by 0.05 e or more.", "A Bader charge is not an oxidation state: in a salt it's usually smaller, and in an alloy it also counts how the atoms share the space.", "Our own script averages the atoms' charges, and gives any maximum of the density on a bond between two like atoms of a non-metal or metalloid to those atoms.", "Electrons between the atoms, as in an electride, count as an atom's unless the density has a maximum there.", "The values leave out spin–orbit coupling."], "values": {"mean_charges_e": {"Ca": 1.44, "Mg": 1.57, "Ir": -1.29, "Ge": 0.23}, "charges_of_unlike_sites_e": {"Ir1": -0.84, "Ir2": -0.85, "Ir3": -1.73, "Ge1": 0.05, "Ge2": 0.32}, "mean_basin_volumes_Å3": {"Ca": 13.1, "Mg": 5.5, "Ir": 25.4, "Ge": 16.0}}, "structure": {"cell": {"a": 4.146, "c": 10.544}, "sites": [["Ca", "2g", 0, 0.5, 0.2555], ["Mg", "1a", 0, 0, 0], ["Ir", "1c", 0.5, 0.5, 0.5], ["Ir", "1d", 0, 0, 0.5], ["Ir", "2g", 0, 0.5, 0.8576], ["Ge", "1b", 0.5, 0.5, 0], ["Ge", "2g", 0, 0.5, 0.6261]], "relaxed_in": "r²SCAN", "starting_structure": "a calculated one from the Alexandria database"}, "ground_state": {"method": "r²SCAN", "program": "our DFT code", "energy_above_hull_meV_per_atom": 0, "magnetic_order": "none"}, "run_times": {"this_property": ["Our DFT code, r²SCAN single point with Bader charges (10 atoms, 486 k-points): 45 s on 4 vCPUs (AMD EPYC)."]}}